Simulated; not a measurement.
{"formula": "Ag6SiO4(SO4)", "space_group": "I4_1/amd", "property": "surface energy and work function", "of": {"face": "(1 1 2)", "termination": "Ag, with AgO at 0.75 Å beneath it as cut"}, "method": {"name": "r²SCAN on a slab", "program": "dft", "known_error": "In our r²SCAN tests, work functions were 0.2 eV too low on average and up to 0.7 (37 faces of 16 crystals), and five elements' mean surface energies within 21% of measurement; compounds' are untested."}, "notes": ["The surface stress is rough: in our test on one face of a metal, it went from 0.8 to 1.9 N/m with the mesh and the thickness.", "The cut breaks 15.9 Ag–O (2.19 to 2.52 Å) and 6.0 Ag–Ag (2.87 to 2.99 Å) bonds per nm², for the two new faces together.", "The slab is bare and stoichiometric. A learned potential (PET-OMat) chose its cut and starting positions, from which r²SCAN relaxed it. A reconstruction may have been missed, and no other thickness was tried.", "The remaining notes are on the crystal's structure and ground state.", "r²SCAN puts Cu's and Ag's filled d levels too high, so such a compound's gap is typically 0.8 to 1.5 eV too narrow, and can close."], "caution": "Some of these results are doubtful; see the notes after them.", "values": {"surface_energy_J_per_m2": 0.57, "work_function_eV": null, "tensile_surface_stress_averaged_over_directions_N_per_m": -0.6, "outer_atoms_move_out_from_slab_middle_A": {"Ag": -0.47}}, "structure": {"origin_choice": 2, "cell": {"a": 6.934, "c": 18.055}, "sites": [["Ag", "8e", 0, 0.25, 0.1095], ["Ag", "16f", 0.2067, 0, 0], ["Si", "4a", 0, 0.75, 0.125], ["S", "4b", 0, 0.25, 0.375], ["O", "16h", 0, 0.0543, 0.8237], ["O", "16h", 0, 0.0749, 0.4224]], "relaxed_in": "r²SCAN", "starting_structure": "a measured one from the Crystallography Open Database", "slab": {"atoms": 96, "thickness_A": 12.9, "surface_cell": {"a": 9.81, "b": 10.27, "gamma": 90.0}}}, "ground_state": {"method": "r²SCAN", "program": "dft", "energy_above_hull_meV_per_atom": 0, "magnetic_order": "none"}, "notes_on_the_results": {"notes": ["The crystal has next to no gap, but the slab has one of 0.38 eV, and its Fermi level is taken at the middle of that. So its levels are unreliable, and aren't given as values."]}, "run_times": {"this_property": ["The learned potential PET-OMat, first guess at the structure, which DFT may not use (32 atoms): 9 s on 4 vCPUs (Intel Xeon).", "The learned potential PET-OMat, screening and relaxations of candidate slabs, 4 runs: from 2.1 min (at most 112 atoms, 1 face) to 15 min (at most 186 atoms, 6 faces) on 16 vCPUs, summing to 27 min.", "r²SCAN relaxation in a fixed cell, 5 runs (cell with vacuum): from 1.7 min (64 atoms, 36 k-points, 6 steps) to 3.7 min (64 atoms, 36 k-points, 8 steps) on 16 vCPUs (AMD EPYC), summing to 12 min.", "r²SCAN single point, 9 runs: from 29 s (32 atoms, 8×8×8 k-mesh) to 2.8 min (64 atoms, 64 k-points, cell with vacuum) on 16 vCPUs (AMD EPYC), summing to 17 min.", "r²SCAN single point with band energies, 4 runs (cell with vacuum): from 2.2 min (64 atoms, 48 k-points, bands at 17 k-points) to 3.6 min (64 atoms, 64 k-points, bands at 16 k-points) on 16 vCPUs (AMD EPYC), summing to 12 min.", "Together these used 18 vCPU-hours.", "These runs were for 5 cuts of its faces together."]}}